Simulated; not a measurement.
{"formula": "Li2Sr6Cd", "space_group": "Fmmm", "property": "electric field gradients and quadrupole couplings", "method": {"name": "r²SCAN", "program": "dft", "known_error": "These runs use the DFT code's usual PAW data, as the ground state did."}, "notes": ["The gradients are for atoms at rest. Vzz is the tensor's principal value of largest size. A coupling is the size of eQVzz/h, for the isotope's tabulated quadrupole moment Q (Stone, IAEA, INDC(NDS)-0833, 2021). A site's number counts its element's sites in the structure's order.", "The remaining notes are on the crystal's structure and ground state.", "r²SCAN can give a metal moments that are too large, or that the real one lacks, and can choose the wrong order."], "caution": "Some of these results are doubtful; see the notes after them.", "structure": {"cell": {"a": 5.963, "b": 14.529, "c": 17.839}, "sites": [["Li", "8i", 0, 0, 0.3297], ["Sr", "8h", 0, 0.3643, 0], ["Sr", "16m", 0, 0.1414, 0.1617], ["Cd", "4a", 0, 0, 0]], "relaxed_in": "r²SCAN", "starting_structure": "a calculated one from the Alexandria database"}, "values": {"sites": {"Li": {"Vzz_1e21_V_per_m2": 0.02}, "Sr1": {"Vzz_1e21_V_per_m2": -1.49, "asymmetry": 0.98, "isotope": "87Sr", "quadrupole_coupling_size_MHz": 11.0, "highest_NQR_line_MHz": 1.69}, "Sr2": {"Vzz_1e21_V_per_m2": -1.38, "asymmetry": 0.99, "isotope": "87Sr", "quadrupole_coupling_size_MHz": 10.2, "highest_NQR_line_MHz": 1.55}, "Cd": {"Vzz_1e21_V_per_m2": 3.55, "asymmetry": 0.83}}}, "ground_state": {"method": "r²SCAN", "program": "dft", "energy_above_hull_meV_per_atom": null, "magnetic_order": "antiferromagnetic"}, "notes_on_the_results": {"notes": ["At Sr1, Sr2 and Cd, a coarser mesh of k-points may change the gradient by up to a quarter, or by 0.04 × 10²¹ V/m² where it is small.", "At Li the asymmetry comes out as 0.51, with Vzz at 51° to its shortest bond (to Sr), and 7Li's coupling and highest NQR line as 0.017 and 0.009 MHz. Only Vzz is given as a value, and it shows only that the gradient is near zero, since in a metal so small a one may be mostly the k-mesh's noise.", "The gradients are those of the magnetic state, whose order, uneven filling of the orbitals or slight distortion can give a site a gradient or an asymmetry that the structure's symmetry forbids. Where it makes a site's atoms differ, the largest is given. Vzz runs from −1.38 to −1.03 at Sr2. An NQR line leaves out the hyperfine field of that order, which would split it.", "Where the asymmetry is near 1, Vzz's sign and axis say little.", "The remaining notes are on the crystal's structure and ground state.", "In its magnetic order, a distortion strains the crystal by up to 0.6% and shifts atoms by up to 0.01 Å, which is averaged out in the structure that is given.", "We don't give the energy above the hull, which is in doubt."]}, "run_times": {"this_property": ["r²SCAN single point with electric field gradients (18 atoms, 270 k-points, spin-polarised): 7.8 min on 16 vCPUs (Intel Xeon).", "r²SCAN single point with electric field gradients on a coarser k-mesh as a check (18 atoms, 140 k-points, spin-polarised): 2.5 min on 16 vCPUs (Intel Xeon).", "Together these used 2.7 vCPU-hours."]}}